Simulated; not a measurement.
{"formula": "NaLiPtO3", "space_group": "P2_1/m", "property": "relaxed structure and formation energy", "method": {"name": "r²SCAN", "program": "our DFT code", "known_error": "On oxides and halides in our tests, it missed measured formation enthalpies by 0.07 eV per atom and volumes by 1% on average. Its competing phases and elements may have used any of our builds. Put on one zero, their energies agreed within 0.13 meV per atom in nine of ten, but about one magnetic run in fifty ended in another state."}, "notes": ["A learned potential took the relaxation's first steps, and DFT finished it. No distortion of lower symmetry was looked for, except any that an order of spins or orbitals brings, so the crystal may be unstable against one.", "The values with spin–orbit coupling rest on a further run, with no atom moved. All the others leave it out. In our tests on six compounds, our DFT code and VASP differed by 0.01 eV per atom on average in the coupling's effect on the formation energy.", "The hull is built from a list of measured and predicted phases of these elements, in the same method. Most of those were relaxed by a learned potential and then loosely by DFT, which in a few left the potential's cell as it was.", "In our tests the cohesive energies of 22 transition metals missed by 0.4 eV per atom on average, and a compound carries its elements' errors in proportion.", "A label such as O1 counts that element's sites, in the structure's order.", "The formation energy is relative to bcc Na, bcc Li, fcc Pt and O₂ molecules.", "Our list of phases has no other structure of this formula, so none was compared.", "In our tests on compounds of Rh, Ir, Pd, Pt or Au with oxygen or a halogen, the gap in r²SCAN was typically 30 to 50% narrower than HSE06's, which may itself be too wide."], "values": {"formation_energy_eV_per_atom": -1.344, "energy_above_hull_meV_per_atom": 87, "cohesive_energy_eV_per_atom": 4.15, "band_gap_eV": 1.94, "gap_is_direct": false, "least_direct_gap_eV": 2.15, "density_g_per_cm3": 6.8, "volume_Å3_per_atom": 11.11, "magnetic_order": "none", "formation_energy_with_spin_orbit_eV_per_atom": -1.359, "band_gap_with_spin_orbit_eV": 1.9, "least_direct_gap_with_spin_orbit_eV": 2.1, "dimensions_of_bonding": 3, "is_polar": false, "nearest_neighbours_Å": {"Li–O": 1.95, "Pt–O": 1.99, "Na–O": 2.28}, "neighbours": {"Na": "6 O at 2.28 to 2.50 Å [NaO₆ octahedron, angles 78 to 106°]", "Li": "4 O (1 at 1.95 and 3 at 1.97 Å) [LiO₄, with angles of 89, 101, 106 and 163°]", "Pt": "6 O at 1.99 to 2.12 Å [PtO₆ octahedron, angles 80 to 102°]", "O1": "3 Li (1 at 1.95 and 2 at 1.97 Å), 1 Pt at 1.99 Å and 2 Na at 2.30 Å", "O2": "1 Li at 1.97 Å, 2 Pt at 2.02 Å and 1 Na at 2.28 Å", "O3": "3 Pt (2 at 2.08 and 1 at 2.12 Å) and 3 Na (1 at 2.44 and 2 at 2.50 Å)"}, "shortest_distances_of_other_pairs_Å": {"Li–Li": 2.5, "Li–Pt": 2.85, "Na–Li": 2.85, "Na–Na": 3.14, "Pt–Pt": 3.14, "Na–Pt": 3.18}, "lowest_mixture_of_other_formulas": [{"formula": "Na3LiPt2O6", "space_group": "C2/m", "share_of_atoms": 0.667, "formation_energy_eV_per_atom": -1.399, "structure_is_from": "Alexandria"}, {"formula": "Li2PtO3", "space_group": "C2", "share_of_atoms": 0.333, "formation_energy_eV_per_atom": -1.495, "structure_is_from": "the Materials Project"}], "energy_above_that_mixture_meV_per_atom": 87}, "structure": {"cell": {"a": 5.575, "b": 3.137, "c": 7.707, "beta": 98.43}, "sites": [["Na", "2e", 0.1131, 0.25, 0.1829], ["Li", "2e", 0.826, 0.25, 0.4605], ["Pt", "2e", 0.3862, 0.25, 0.8308], ["O", "2e", 0.0763, 0.25, 0.6662], ["O", "2e", 0.5117, 0.25, 0.3056], ["O", "2e", 0.7074, 0.25, 0.015]], "relaxed_in": "r²SCAN", "before_relaxation": {"source": "a calculated one from the Alexandria database", "space_group": "P2_1/m", "cell": {"a": 5.738, "b": 3.19, "c": 8.013, "beta": 101.21}, "sites": [["Na", "2e", 0.1226, 0.25, 0.1885], ["Li", "2e", 0.8377, 0.25, 0.4499], ["Pt", "2e", 0.3793, 0.25, 0.8343], ["O", "2e", 0.0634, 0.25, 0.6692], ["O", "2e", 0.5255, 0.25, 0.2977], ["O", "2e", 0.7039, 0.25, 0.0159]]}}, "notes_on_the_results": {"notes": ["Through its 6 O, Na shares edges with 4 Na, 1 Li and 5 Pt, and corners with 5 Li and 3 Pt. Through its 4 O, Li shares edges with 1 Na, 2 Li and 2 Pt, and corners with 5 Na, 2 Li (Li–O–Li 106°) and 1 Pt. Through its 6 O, Pt shares edges with 5 Na, 2 Li and 4 Pt, and corners with 3 Na and 1 Li.", "No moments survive from a start with parallel spins.", "The band gap is indirect, from the zone-boundary point k = (0.5, 0, 0) to a point near k = (0.2, 0.33, 0.37). The least direct gap lies at a point near k = (0.2, 0.33, 0.37). Here k is in the reciprocal axes of the conventional cell."]}, "run_times": {"relaxation_and_ground_state": ["The learned potential PET-MAD, first guess at the structure, which DFT may not use (12 atoms): 15 s on 4 vCPUs (AMD EPYC).", "Our DFT code, r²SCAN single point, 3 runs (12 atoms): from 8 s (48 k-points) to 20 s (294 k-points) on 4 vCPUs (Intel Xeon), summing to 41 s.", "Our DFT code, r²SCAN relaxation (12 atoms, 72 k-points, 7 steps): 26 s on 4 vCPUs (Intel Xeon).", "Our DFT code, r²SCAN single point with band energies (12 atoms, 72 k-points, bands at 152 k-points): 5 s on 16 vCPUs (AMD EPYC).", "Our DFT code, r²SCAN single point with band energies (12 atoms, 72 k-points, bands at 23 k-points): 11 s on 4 vCPUs (Intel Xeon).", "Our DFT code, r²SCAN+SOC single point with band energies (12 atoms, 48 k-points, bands at 14 k-points): 7 s on 16 vCPUs (Intel Xeon).", "Together these used 9.4 vCPU-minutes."]}}